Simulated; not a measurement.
{"property": "XPS core-level shifts at a defect", "host": "α-Al₂O₃", "formula": "Al2O3", "space_group": "R-3c", "defect": "F on a site of O next to Ga on a site of Al", "symbol": "F_O–Ga_Al(+1)", "charge": 1, "series": ["Core-level shifts of F in α-Al₂O₃", "Core-level shifts of Ga in α-Al₂O₃", "Core-level shifts of the host's atoms around a guest on a site of O next to Ga on a site of Al in α-Al₂O₃"], "method": "Every value is calculated by DFT, and not measured, in the plane-wave PAW program VASP 6.6.1. The cell has 190 sites, on a lattice from r²SCAN in our DFT code, with one mean-value k-point, a cutoff of 410 eV, a finer grid for the density than usual and the PAW files Al_GW, F, Ga_d_GW and O. The start is the lowest state of this charge in an earlier search of many sites, shapes and spins, in r²SCAN and HSE06. Its relaxation is in the meta-GGA r²SCAN, as a closed shell. That state's bonds, charges and core levels are used to choose at most three atoms, within 5.5 Å of the defect. On that structure, r²SCAN, the screened hybrid HSE06 and the GGA PBEsol give each one's binding energy as the difference of two total energies (ΔSCF), without and with a whole core hole. Its electron leaves the cell, the valence electrons relax, and the atoms and the other core electrons are held. The hole has no spin, and there is no spin–orbit coupling. Such an energy holds a constant of the PAW file, so only its shift is given, from a reference in the same supercell. Our own code aligns each cell with the perfect one by its far atoms' core levels, and takes out the potential of a charged defect's images, as Kumagai and Oba's point charges (Phys. Rev. B 89, 195205) in the crystal's calculated static permittivity. Bader charges are from critic2, with the smooth valence density summed in the whole density's basins, so they can differ from all-electron ones. The warm-ups start from neutral atoms' density, which in a charged cell draws a harmless warning from VASP's mixer (BRMIX).", "definitions": "A positive shift is to a higher binding energy. It's that between two peaks of one sample, with one Fermi level, in the limit of few defects. A defect that moves the Fermi level also moves all the peaks together, which isn't counted. A charged defect's own potential is counted, with no screening by free carriers or by a nearby defect of the other sign. The initial-state part is from the Kohn–Sham core level in the ground state, and the screening part is the rest, which is negative where the electrons screen the hole better than at the reference. The final state is the one that an SCF with a closed shell reached, and there are no satellites, widths or intensities. Few atoms lie beside a dilute defect, so a shift doesn't show that its peak could be seen. A small v is a vacancy.", "lab_check": "This method missed its lab check, whose mark was a mean miss of 25%. On 36 shifts of a host's atom with one or two known bonds changed, r²SCAN's mean miss was 0.63 eV, or 56% of the measured shifts' mean size (59% in HSE06 and 52% in PBEsol). Of the 34 that were measured at 0.3 eV or more, it gave 33 the right sign and 1 almost no shift, but it gave the smaller shift of Si–H in silicon the wrong sign. All are lines of O, C, Si, Ge or As, so no metal's line was checked, and none was measured at a lone defect in a bulk crystal. They are of the same bond at a surface, at an interface or in a film, where its strain, screening and charge differ. Our shift was too large in 13 of the 14 where our defect was charged (mostly O–H), and too small in 15 of the 22 where it was neutral. On 6 shifts between two forms of a guest, mostly in heavily doped or implanted samples, r²SCAN's mean miss was 2.55 eV (89%), with every sign right. Most of that miss is from two shifts in SiO₂ between forms of opposite charge, which it made about 2.5 times too large.", "known_error": "In our tests in r²SCAN, a cell about twice as large moved 35 shifts at 16 charged defects by a mean 0.02 eV (1.5% of their mean size) and at most 0.08, and 12 shifts at 6 neutral ones by a mean 0.04 eV (6%) and at most 0.15, at a deep defect in silicon. A cutoff of 600 eV with harder PAW files for the light elements moved 20 shifts by a mean 0.01 eV (0.7%). Like atoms' core levels in the perfect cells differ by up to 0.04 eV, and mostly by under 0.01, so a shift of under 0.1 eV means little. Searching 61 defects again, with three times the random moves, found a lower state at 7 of their 183 stable charges (4%).", "lines": [{"line": "F 1s", "atom": "F1", "which": "the defect's own F", "neighbours_in_r²SCAN": "3 Al at 1.92 to 2.18 Å and 1 Ga at 2.27 Å", "Bader_charge_in_r²SCAN_e": -0.92, "against": "the line of F_O(+1) in the same crystal", "shift_eV": {"r²SCAN": -0.19, "HSE06": -0.17, "PBEsol": -0.2}, "agreement_between_methods": "The three methods agree on the sign. They span 0.03 eV, or 16% of their mean size.", "parts_in_r²SCAN_eV": {"initial_state": -0.16, "screening": -0.03}, "alignment_and_images_included_in_r²SCAN_eV": 0.01, "reference_sites_in_r²SCAN": [{"neighbours": "4 Al at 1.94 to 2.18 Å", "Bader_charge_e": -0.94}]}, {"line": "Ga 2p", "atom": "Ga2", "which": "the defect's own Ga", "neighbours_in_r²SCAN": "5 O at 1.84 to 2.05 Å and 1 F at 2.27 Å", "Bader_charge_in_r²SCAN_e": 1.97, "against": "the line of Ga_Al(0) in the same crystal", "shift_eV": {"r²SCAN": 0.79, "HSE06": 0.78, "PBEsol": 0.76}, "agreement_between_methods": "The three methods agree on the sign. They span 0.03 eV, or 4% of their mean size.", "parts_in_r²SCAN_eV": {"initial_state": 0.8, "screening": -0.01}, "alignment_and_images_included_in_r²SCAN_eV": 0.34, "reference_sites_in_r²SCAN": [{"neighbours": "6 O at 1.90 to 2.05 Å", "Bader_charge_e": 1.98}]}, {"line": "O 1s", "atom": "O5", "which": "the O whose bonds the defect changes most, or one of several such, which is on or near a site of its own, 1.9 Å from the nearest part of the defect", "neighbours_in_r²SCAN": "3 Al at 1.88 to 1.98 Å and 1 Ga at 1.89 Å", "Bader_charge_in_r²SCAN_e": -1.56, "against": "the line of O in the perfect crystal", "shift_eV": {"r²SCAN": 0.65, "HSE06": 0.67, "PBEsol": 0.64}, "agreement_between_methods": "The three methods agree on the sign. They span 0.03 eV, or 5% of their mean size.", "parts_in_r²SCAN_eV": {"initial_state": 0.88, "screening": -0.23}, "alignment_and_images_included_in_r²SCAN_eV": 0.35, "reference_sites_in_r²SCAN": [{"neighbours": "4 Al at 1.86 to 1.97 Å", "Bader_charge_e": -1.68}]}], "structure_in_r²SCAN": {"shape": "One F lies on a 4-fold site of O, with 3 Al at 1.92 to 2.18 Å and 1 Ga at 2.27 Å. One Ga lies on a 6-fold site of Al, with 5 O at 1.84 to 2.05 Å and 1 F at 2.27 Å. Those two atoms are 2.27 Å apart.", "largest_force_eV_per_Å": 0.01, "triplet_above_the_closed_shell_at_this_structure_and_k_point_eV": 7.15, "nearest_and_most_shifted_atoms": {"columns": "atom, x, y and z (Å from the defect's middle), Bader charge (e), and initial-state shift (eV; Al 2p, F 1s, Ga 2p and O 1s) from its own site in the perfect crystal, or for one of the defect's own atoms from its reference", "rows": ["F1 0.855 -0.002 -0.750 -0.92 -0.16", "Ga2 -0.854 0.002 0.750 +1.97 +0.80", "O3 -2.536 -0.098 1.485 -1.56 +0.76", "O4 0.008 1.523 1.438 -1.56 +0.78", "O5 0.200 -1.403 1.443 -1.56 +0.88", "Al6 1.689 1.474 -1.642 +2.53 +0.70", "Al7 1.700 -1.458 0.204 +2.53 +0.74", "O8 -1.476 -1.229 -0.734 -1.60 +0.71", "O9 -1.452 1.267 -0.752 -1.60 +0.69", "Al10 -0.855 0.020 -2.110 +2.52 +0.67", "O11 2.350 0.139 -2.881 -1.68 +0.43", "O12 0.167 1.370 -2.859 -1.68 +0.56", "O13 2.342 -0.115 1.439 -1.68 +0.49", "O14 -0.027 -1.442 -2.856 -1.68 +0.46", "O15 3.269 -1.259 -0.712 -1.68 +0.41", "O16 3.264 1.279 -0.722 -1.68 +0.40"]}, "references": {"F_O(+1)": "One F lies on a 4-fold site of O, with 4 Al at 1.94 to 2.18 Å.", "Ga_Al(0)": "One Ga lies on a 6-fold site of Al, with 6 O at 1.90 to 2.05 Å."}, "primitive_cell_Å": ["-4.7596 0.0000 0.0000", "2.3798 -4.1219 0.0000", "-2.3798 1.3740 4.3321"], "supercell_matrix": [[-2, -3, -1], [0, 2, -1], [3, 0, -1]], "nearest_image_Å": 12.7}, "run_times": ["r²SCAN relaxation in VASP, with core levels and a triplet's single point, 3 runs (190 atoms): 518 to 700 s each on 16 vCPUs (AMD EPYC, Intel Xeon).", "r²SCAN relaxation of the perfect cell in VASP, with core levels (190 atoms): 185 s on 16 vCPUs (Intel Xeon).", "r²SCAN single point in VASP, and its Bader charges in critic2, 4 runs (190 atoms): 407 to 488 s each on 16 vCPUs (AMD EPYC, Intel Xeon).", "r²SCAN single points without a core hole and with each, in VASP, from a semilocal warm-up, 4 runs (190 atoms): 323 to 908 s each on 16 vCPUs (AMD EPYC, Intel Xeon).", "HSE06 single point without a core hole, in VASP, from a semilocal warm-up, 4 runs (190 atoms): 898 to 1,179 s each on 16 vCPUs (AMD EPYC, Intel Xeon).", "HSE06 single point with a core hole, in VASP, from a semilocal warm-up, 6 runs (190 atoms): 886 to 1,729 s each on 16 vCPUs (AMD EPYC, Intel Xeon).", "PBEsol single points without a core hole and with each, in VASP, from a semilocal warm-up, 4 runs (190 atoms): 200 to 595 s each on 16 vCPUs (AMD EPYC, Intel Xeon).", "PBEsol single point without a core hole, in VASP, from a semilocal warm-up (190 atoms): 137 s on 16 vCPUs (AMD EPYC)."]}